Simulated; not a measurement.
{"step": "Si–H → bare Si + H in a nearby bond, in a cell of charge +1", "site": "a dangling bond on Si, backed by two O and one Si", "place": "0.9 Å into the amorphous SiO₂ from interface 1, Si(001) under SiO₂", "stack": "SiO₂ on Si(001) (model 2)", "series": ["H that leaves one passivated site, to end in a nearby bond (at H134, a dangling bond on Si, backed by two O and one Si) in a stack of SiO₂ on Si(001) (model 2), by the charge", "the step X–H → bare X + H in a nearby bond, in a cell of charge +1 (X is the site's own atom), at the dangling bonds in a stack of SiO₂ on Si(001) (model 2)"], "model": "The clean cell has 257 atoms and is 12.2 × 12.2 Å in the plane. It repeats 18 Å of Si and 12 Å of amorphous SiO₂, with no vacuum. In the plane the Si has r²SCAN's lattice constant (a = 5.444 Å). The film is one small, fully bonded network of about 2.2 g/cm³, which stands in for the glass. The channel's atoms with one, two and three bonds to O number 5, 4 and 3 at interface 1, and 3, 4 and 5 at interface 2. The cell is one of 48 networks that were annealed by switching bonds under a model of springs, with six H atoms on chosen sorts of site. The learned potential PET-MAD relaxed the lowest, and r²SCAN chose among eight for a low energy, a clean gap, a small field in the channel and a usual density. The cell was aged until 47 anneals and pushes with PET-MAD proposed nothing that r²SCAN put 0.01 eV lower. r²SCAN then relaxed its atoms and its period. A real interface has many local structures, and this is only one.", "method": "Plane-wave PAW DFT in our DFT code, with waves that fade out about a cutoff of 510 eV and end at 561, the one k-point (¼, ¼, ¼) and 0.01 eV of Gaussian smearing. A model of springs sketched routes for this step, with its possible partners and the sides from which they meet. PET-MAD and another learned potential followed those, and proposed 2 routes. The meta-GGA r²SCAN took a single point at each one's top, and relaxed the ends of each, with all atoms free in a fixed lattice. It ran a climbing-image nudged elastic band of five inner images on 1 of them. The screened hybrid HSE06 then relaxed that route's ends and band again. The values in the double range-separated hybrid HISS are single points on HSE06's structures. A charge's periodic images are removed by this study's own solution of Komsa and Pasquarello's model for layered dielectrics. A band edge is the bulk's in the same functional, lined up by the potential in its layer. Every functional's start, top and end were solved with a search for lower electronic states. This is one step at one site of one model, and another mechanism can be lower. The energies have no vibrations, tunnelling or temperature.", "known_errors": "Against 10 measured activation energies of H₂'s reaction with dangling bonds and of the H's loss, with zero-point terms, HSE06 was 0.35 eV off on average (16% of their size). That missed our marks, but beat predicting no change between like cases. The others' mean misses were: HISS 0.36 eV (17%), r²SCAN 0.39 eV (18%). At the Si and Ge of a channel, its barriers counted from H₂ in the gas were on average 0.33 eV too low (21%), and its energies to free an H atom 0.48 eV too high (18%). Some of the measured barriers count from H₂ dissolved in the oxide, which could move that first error by 0.1 eV (6%) either way. Those are all in Si, SiGe, SiC or SiO₂, and no other material's, passivant's or step's energy was checked. This stack's HSE06 barrier for holes from Si into amorphous SiO₂, as a mean over its interfaces, is 0.73 eV (16%) under the median of 4 laboratories' measurements. This stack's HSE06 barrier for electrons from the valence edge of Si into amorphous SiO₂, as a mean over its interfaces, is 0.51 eV (12%) under the median of 2 laboratories' measurements. In 162 cases drawn at random, a wider search from another seed found a top over 0.1 eV lower in r²SCAN for 11, by up to 1.05 eV (65% of its barrier). In 124 cases, VASP's r²SCAN barrier on the same structures differed by 0.01 eV on average (0.9%).", "notes": ["In HSE06, HISS and r²SCAN the start has a hole in the stack's own bands, or on atoms further from the site. Its energy then may depend on this thin cell, so no barrier or reaction energy uses it."], "conventions": "The reaction energy is the end's less the start's. Each is this route's own local minimum, with the reactants or the products side by side, and their lowest form can lie well under it. Atoms keep their numbers in the clean stack, but for added ones and the site's own H, which follow those, and z runs across the layers. Each near atom is given in one periodic image, so a bond may cross the cell's edge. An IAO charge is an atom's charge in our DFT code's intrinsic atomic orbitals. This thin cell's gap is wider than the bulk's, so it can hold a carrier on atoms that it would leave in a thick layer.", "bonds_in_HSE06": {"broken": ["Si126–Si146", "Si133–H258"], "formed": ["Si126–H258", "Si146–H258"]}, "reverse_barrier_eV": {"HSE06": 0.58, "HISS": 0.7, "r²SCAN": 0.54}, "eV over the neutral passivated site alone and a hole at the valence edge of Si": {"top": {"HSE06": 2.76, "HISS": 2.78, "r²SCAN": 2.89}, "end": {"HSE06": 2.18, "HISS": 2.08, "r²SCAN": 2.35}}, "paths": {"HSE06": {"distance_along_it_angstrom": [0.0, 0.52, 1.17, 1.83, 2.41, 3.16, 3.8], "uncorrected_energy_eV": [0.0, 0.04, 0.43, 1.66, 2.32, 1.81, 1.74], "lengths_angstrom": {"Si126–Si146": [2.33, 2.33, 2.37, 2.47, 2.72, 3.02, 3.05], "Si126–H258": [3.13, 3.04, 2.66, 2.15, 1.82, 1.64, 1.65], "Si133–H258": [1.48, 1.48, 1.47, 1.55, 1.92, 2.48, 2.73], "Si146–H258": [3.03, 2.84, 2.37, 1.96, 1.67, 1.52, 1.53]}}, "r²SCAN": {"distance_along_it_angstrom": [0.0, 0.5, 1.14, 1.75, 2.36, 3.09, 3.79], "uncorrected_energy_eV": [0.0, 0.04, 0.45, 1.55, 2.43, 1.96, 1.88], "lengths_angstrom": {"Si126–Si146": [2.33, 2.33, 2.37, 2.46, 2.72, 3.02, 3.05], "Si126–H258": [3.13, 3.03, 2.66, 2.17, 1.82, 1.64, 1.65], "Si133–H258": [1.48, 1.48, 1.47, 1.54, 1.92, 2.47, 2.73], "Si146–H258": [3.04, 2.84, 2.38, 1.99, 1.67, 1.52, 1.53]}}}, "hydrogen's_vibrations_in_r²SCAN": {"moving_atoms_with_all_others_held": ["H258"], "harmonic_modes_per_cm": {"start": [804, 837, 2189], "top": ["699i", 720, 1478], "end": [704, 890, 2134]}, "zero_point_energy_to_add_eV": {"barrier": {"H": -0.101, "D": -0.072}, "reverse_barrier": {"H": -0.095, "D": -0.067}, "reaction_energy": {"H": -0.006, "D": -0.004}}}, "rates": {"about": "Estimates as (kT/h) exp(−barrier/kT), with any zero-point term above, and with no entropy or tunnelling. They are for atoms that already lie as at that end, so the supply of a reactant isn't in them. A barrier under 0.15 eV has none, nor has a path with no top between its ends, or an end that is held or that lies over a dip. The isotope ratio is from the harmonic partition functions of the modes above. An error of 0.1 eV is a factor of 18 at 125 °C, and of 6 at 400 °C.", "reverse at 125 °C": {"log10_per_second": {"HSE06": 6.8, "HISS": 5.3, "r²SCAN": 7.3}, "spread_in_decades": 2.0, "rate_over_that_with_D_for_every_moving_H": 2.4}, "reverse at 400 °C": {"log10_per_second": {"HSE06": 9.5, "HISS": 8.6, "r²SCAN": 9.8}, "spread_in_decades": 1.2, "rate_over_that_with_D_for_every_moving_H": 1.8}}, "electrons_in_HSE06": {"gap of Si, eV": 1.13, "start": {"iao_charges": {"H258": -0.15, "Si133": 1.18, "Si126": -0.19, "Si146": 1.47}, "hirshfeld_spins": {"Si50": 0.01, "Si94": 0.01, "Si114": 0.01, "Si21": 0.01}}, "top": {"iao_charges": {"H258": -0.09, "Si133": 1.14, "Si126": 0.06, "Si146": 1.59}, "hirshfeld_spins": {"Si133": 0.31, "Si126": 0.18, "Si117": 0.07, "H258": 0.07}, "localised orbitals over the valence edge of Si": [{"eV": -0.68, "spin": "up", "filling": 1.0, "largest_shares": {"Si133": 0.1, "H258": 0.08, "Si126": 0.08, "Si117": 0.04}}, {"eV": 0.78, "spin": "down", "filling": 0.0, "largest_shares": {"Si126": 0.17, "H258": 0.16, "Si133": 0.12, "Si117": 0.1}}]}, "end": {"iao_charges": {"H258": -0.2, "Si133": 1.06, "Si126": 0.14, "Si146": 1.73}, "hirshfeld_spins": {"Si133": 0.48, "Si126": 0.16}, "localised orbitals over the valence edge of Si": [{"eV": -0.86, "spin": "up", "filling": 1.0, "largest_shares": {"Si133": 0.3, "Si126": 0.14, "O234": 0.05, "O215": 0.05}}, {"eV": 0.91, "spin": "down", "filling": 0.0, "largest_shares": {"Si126": 0.2, "Si133": 0.17, "Si116": 0.06, "Si117": 0.05}}]}}, "ends_in_HSE06": {"start": [{"atom": "H258", "bonds_angstrom": {"Si133": 1.479}}, {"atom": "Si133", "bonds_angstrom": {"H258": 1.479, "O234": 1.635, "O215": 1.644, "Si126": 2.453}, "bond_angles_degrees": [102.5, 105.6, 106.9, 109.5, 114.8, 116.4]}, {"atom": "Si126", "bonds_angstrom": {"Si146": 2.332, "Si116": 2.398, "Si117": 2.448, "Si133": 2.453}, "bond_angles_degrees": [92.9, 104.3, 106.8, 106.8, 120.6, 121.8]}, {"atom": "Si146", "bonds_angstrom": {"O209": 1.609, "O244": 1.619, "O220": 1.62, "Si126": 2.332}, "bond_angles_degrees": [107.8, 108.3, 108.5, 108.5, 108.9, 114.7]}], "end": [{"atom": "H258", "bonds_angstrom": {"Si146": 1.533, "Si126": 1.653}, "bond_angles_degrees": [146.7]}, {"atom": "Si133", "bonds_angstrom": {"O234": 1.62, "O215": 1.633, "Si126": 2.499}, "bond_angles_degrees": [109.4, 115.3, 117.6]}, {"atom": "Si126", "bonds_angstrom": {"H258": 1.653, "Si116": 2.397, "Si117": 2.422, "Si133": 2.499}, "bond_angles_degrees": [79.4, 87.1, 113.0, 113.1, 122.7, 123.6]}, {"atom": "Si146", "bonds_angstrom": {"H258": 1.533, "O209": 1.576, "O220": 1.582, "O244": 1.588}, "bond_angles_degrees": [100.5, 102.9, 105.2, 113.9, 115.5, 116.2]}]}, "near_atoms_in_HSE06_angstrom": {"start": {"H258": [0.64, -0.79, 1.52], "Si146": [-0.42, 1.59, -0.03], "Si126": [0.31, -0.06, -1.51], "Si133": [0.85, -1.62, 0.31], "O244": [0.63, 1.68, 1.2], "O220": [-1.9, 1.34, 0.58], "O209": [-0.44, 3.0, -0.81], "O234": [-0.17, -2.88, 0.45], "O215": [2.4, -2.16, 0.37], "Si116": [-1.57, -0.45, -2.93], "O211": [3.51, 0.13, 0.1], "Si162": [-2.78, 1.23, 1.93], "O254": [-3.44, -1.54, -0.17], "Si140": [1.69, 2.61, 1.97], "Si117": [2.06, 0.96, -2.89], "Si153": [3.82, -1.39, 0.5], "O197": [-1.89, 1.67, 3.19], "O243": [-2.36, -2.77, 1.94], "Si9": [-1.04, -3.66, 1.6], "O256": [1.44, -3.37, -2.64], "Si155": [-0.87, 4.14, -1.87], "O224": [1.48, 4.13, 1.45], "O246": [-0.11, -4.04, 2.87], "Si105": [-0.92, -2.06, -4.54], "Si107": [2.7, -0.85, -4.35]}, "top, those over 0.1 Å from the start": {"H258": [0.0, 0.0, 0.0], "Si146": [-0.43, 1.6, 0.13], "Si126": [0.4, -0.17, -1.76], "Si133": [0.82, -1.73, 0.08], "O244": [0.61, 1.73, 1.33], "O220": [-1.94, 1.47, 0.62], "O209": [-0.31, 2.75, -0.97], "O215": [2.32, -2.09, 0.55], "Si117": [2.14, 1.02, -2.99]}, "end, those over 0.1 Å from the start": {"H258": [-0.4, 0.54, -0.69], "Si146": [-0.48, 1.81, 0.15], "Si126": [0.45, -0.33, -1.82], "Si133": [0.92, -1.66, 0.24], "O220": [-1.97, 1.72, 0.68], "O209": [-0.25, 2.95, -0.91], "O215": [2.45, -2.19, 0.47], "Si116": [-1.61, -0.52, -3.04], "Si162": [-2.84, 1.35, 2.01], "Si117": [2.12, 1.0, -2.97]}}, "run_times": ["r²SCAN relaxation in our DFT code (257 atoms): 65 s on 16 vCPUs (AMD EPYC).", "r²SCAN single point with a search for lower states in our DFT code, 4 runs (257 atoms): 113 to 190 s each on 16 vCPUs (AMD EPYC).", "sketches of the reaction's routes from a model of springs: 5 s on 2 vCPUs (AMD EPYC).", "searches for saddles and their ends with a learned potential, and not DFT (257 atoms): 14 s on one shared H100.", "r²SCAN single point in our DFT code, 2 runs (257 atoms): 69 to 73 s each on 16 vCPUs (AMD EPYC).", "r²SCAN relaxation of a reaction's end in our DFT code, 4 runs (257 atoms): 117 to 320 s each on 16 vCPUs (AMD EPYC, Intel Xeon).", "search of the reaction's routes with the learned potential PET-MAD (257 atoms): 610 s on 16 vCPUs (AMD EPYC).", "r²SCAN elastic band in our DFT code (257 atoms): 1,475 s on 32 vCPUs (AMD EPYC).", "HSE06 relaxation in our DFT code (257 atoms): 22 s on one H200.", "HSE06 single point with a search for lower states in our DFT code, 4 runs (257 atoms): 33 to 37 s each on one H200.", "HSE06 relaxation of a reaction's end in our DFT code, 2 runs (257 atoms): 18 to 23 s each on one H200.", "HSE06 elastic band in our DFT code (257 atoms): 224 s on one H200.", "HISS single point with a search for lower states in our DFT code, 4 runs (257 atoms): 45 to 59 s each on one H200.", "r²SCAN displacements of hydrogen in our DFT code, 3 runs (257 atoms): 265 to 629 s each on 16 vCPUs (AMD EPYC, Intel Xeon)."]}